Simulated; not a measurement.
{"material": "amorphous Ta₀.₆Hf₀.₄O₂.₃ on Ge₇Sn", "family": "amorphous insulators on silicon, germanium and other cubic channels", "design": {"channel": "Ge7Sn", "host": "Ta", "guest": "Hf", "share": 0.4, "nitrogen": 0}, "what": "one periodic stack of amorphous Ta₀.₆Hf₀.₄O₂.₃ and Ge₇Sn(001), with two interfaces", "formula": "Hf16Sn12Ta24Ge76O108", "method": "A stack is periodic, with two abrupt interfaces on Ge₇Sn(001), and has no native oxide, interlayer, hydrogen or fixed charge. The insulator has just enough extra anions to take the electrons of the faces' cut bonds. The channel is an unstrained, ordered cell of eight atoms, and not a random alloy. The insulator was melted and quenched between the faces by the learned potential PET-MAD, with every mass set to 25 u, under restraints that keep the channel whole, its back bonds free of anions, the anions apart and the film unpolarised. Then r²SCAN relaxed it for up to about eight steps at one k-point, with the channel's inner planes held, and lined up the two sides by the potentials at their atoms. The insulator's edges are medians over 6 cells of the glass alone, which PET-MAD quenched and r²SCAN relaxed. They are from PBE0 with 1/ε∞ of exact exchange, in one snapshot of PET-MAD's zero-point and 300 K vibrations. The channel's edges are HSE06's at r²SCAN's lattice, with the valence edge raised as spin–orbit coupling raises r²SCAN's. The code is our DFT code, but for the channel's lattice and spin–orbit shift and the glass's ε∞, which are VASP's.", "check_against_measurements": {"summary": "This method failed its check, against internal photoemission from one group on 12 channels and photoemission from seven groups on silicon. Between channels, a change in the insulator's conduction edge over the channel's valence edge was 0.68 eV off (root mean square), where 0.5 was allowed and predicting no change gives 0.70. A change of insulator was 0.69 eV off for electrons, against 0.64, and 0.87 for holes, against 0.92. Without silica, both were about twice as far off as predicting no change. Against internal photoemission, the conduction edges of insulators other than silica lay 0.5 eV too low on silicon, on average, and 0.5 eV too high on germanium. Barriers for holes were 0.7 eV too high on average, and Al₂O₃'s and HfO₂'s on silicon 0.9 to 2.3 eV too high. Nine of the alloy channels weren't compared, SiGe among them. The channel's gap, which the barrier for electrons subtracts, is unchecked, as are the density, the permittivity and the bonds.", "properties": {}}, "caveats": ["The potential feels no long-range field, and it sets where the ions near the interface end up, and so the interface's dipole. Melting eight pairs again in r²SCAN moved their mean barriers by up to 0.7 eV, and the standard errors leave that out.", "A stack has a gap if r²SCAN gives it over 0.3 eV at its one k-point. The others are averaged in, and the mean is unsound if they are the majority.", "By our own rule, a cell is partly crystallised if its cations' strongest Bragg peak is over half a perfect crystal's. Glassy ones have 0.15 to 0.4 of it, and some lie between.", "The hybrid's gaps of these glasses can miss those of real films by about 2 eV either way. Silica's is 9.9 eV against a measured 8.9 (Afanas'ev and Stesmans, 2000)."], "caution": "Some of these results are doubtful; see the notes after them.", "this_stack": {"electron_barrier_ev": 1.755, "hole_barrier_ev": 3.856, "r2scan_gap_at_one_k_point_ev": 0.343}, "mean_of_all_stacks": {"electron_barrier_ev": 2.218, "hole_barrier_ev": 3.394, "percent_with_a_gap": 80.0}, "partly_crystallised": false, "strongest_bragg_peak_of_the_cations": 0.211, "mean_atom_of_the_channel_faces": {"bonds_to_insulator_anions": 2.188, "bonds_to_insulator_cations": 0.0, "bonds_along_the_face": 0.0, "share_with_under_four_bonds": 0.0}, "largest_force_left_ev_angstrom": 0.054, "quench_ps": 13.8, "structure_from_learned_potential": {"lattice_angstrom": [[11.592, 0.0, 0.0], [0.0, 11.592, 0.0], [0.0, 0.0, 33.663]], "sites_fractional": [["Ge", 0.0269, 0.0186, 0.4297], ["Ge", 0.2324, 0.2243, 0.439], ["Ge", 0.031, 0.5325, 0.4336], ["Ge", 0.2217, 0.7413, 0.4353], ["Ge", 0.5862, 0.008, 0.4428], ["Ge", 0.7016, 0.248, 0.4304], ["Ge", 0.5265, 0.5243, 0.4433], ["Ge", 0.7377, 0.726, 0.435], ["Ge", 0.1333, 0.3753, 0.3947], ["Sn", 0.3928, 0.1056, 0.3967], ["Ge", 0.1301, 0.8793, 0.3871], ["Sn", 0.3774, 0.6271, 0.3949], ["Ge", 0.6062, 0.3878, 0.3883], ["Sn", 0.8662, 0.1317, 0.3918], ["Ge", 0.6336, 0.869, 0.3891], ["Sn", 0.8821, 0.6281, 0.3863], ["Ge", 0.0038, 0.2584, 0.3477], ["Ge", 0.2533, 0.0026, 0.3451], ["Ge", 0.0074, 0.7603, 0.3434], ["Ge", 0.2504, 0.4961, 0.3477], ["Ge", 0.4944, 0.2508, 0.3465], ["Ge", 0.7492, 0.9963, 0.345], ["Ge", 0.501, 0.7539, 0.3464], ["Ge", 0.7446, 0.4958, 0.3452], ["Ge", 0.125, 0.125, 0.3027], ["Ge", 0.375, 0.375, 0.3027], ["Ge", 0.125, 0.625, 0.3027], ["Ge", 0.375, 0.875, 0.3027], ["Ge", 0.625, 0.125, 0.3027], ["Ge", 0.875, 0.375, 0.3027], ["Ge", 0.625, 0.625, 0.3027], ["Ge", 0.875, 0.875, 0.3027], ["Ge", 0.0041, 0.9959, 0.2611], ["Ge", 0.2459, 0.2541, 0.2611], ["Ge", 0.0041, 0.4959, 0.2611], ["Ge", 0.2459, 0.7541, 0.2611], ["Ge", 0.5041, 0.9959, 0.2611], ["Ge", 0.7459, 0.2541, 0.2611], ["Ge", 0.5041, 0.4959, 0.2611], ["Ge", 0.7459, 0.7541, 0.2611], ["Ge", 0.125, 0.375, 0.2167], ["Sn", 0.375, 0.125, 0.2167], ["Ge", 0.125, 0.875, 0.2167], ["Sn", 0.375, 0.625, 0.2167], ["Ge", 0.625, 0.375, 0.2167], ["Sn", 0.875, 0.125, 0.2167], ["Ge", 0.625, 0.875, 0.2167], ["Sn", 0.875, 0.625, 0.2167], ["Ge", 0.0041, 0.2541, 0.1722], ["Ge", 0.2459, 0.9959, 0.1722], ["Ge", 0.0041, 0.7541, 0.1722], ["Ge", 0.2459, 0.4959, 0.1722], ["Ge", 0.5041, 0.2541, 0.1722], ["Ge", 0.7459, 0.9959, 0.1722], ["Ge", 0.5041, 0.7541, 0.1722], ["Ge", 0.7459, 0.4959, 0.1722], ["Ge", 0.125, 0.125, 0.1306], ["Ge", 0.375, 0.375, 0.1306], ["Ge", 0.125, 0.625, 0.1306], ["Ge", 0.375, 0.875, 0.1306], ["Ge", 0.625, 0.125, 0.1306], ["Ge", 0.875, 0.375, 0.1306], ["Ge", 0.625, 0.625, 0.1306], ["Ge", 0.875, 0.875, 0.1306], ["Ge", 0.0025, 0.9977, 0.0893], ["Ge", 0.2518, 0.2543, 0.0875], ["Ge", 0.0089, 0.4889, 0.0902], ["Ge", 0.249, 0.7578, 0.0898], ["Ge", 0.5088, 0.9963, 0.0834], ["Ge", 0.7475, 0.2491, 0.088], ["Ge", 0.5027, 0.4932, 0.0885], ["Ge", 0.7491, 0.7518, 0.0905], ["Ge", 0.1319, 0.3827, 0.0431], ["Sn", 0.3895, 0.1493, 0.0364], ["Ge", 0.139, 0.8902, 0.0472], ["Sn", 0.3805, 0.6331, 0.0453], ["Ge", 0.6209, 0.3663, 0.0452], ["Sn", 0.8668, 0.1106, 0.0418], ["Ge", 0.6413, 0.8606, 0.0409], ["Sn", 0.8839, 0.6245, 0.0491], ["Ge", 0.0189, 0.2365, 0.0057], ["Ge", 0.224, 0.0373, 0.9985], ["Ge", 0.0255, 0.753, 0.0098], ["Ge", 0.218, 0.549, 0.0001], ["Ge", 0.5635, 0.2369, 0.9836], ["Ge", 0.8055, 0.9296, 0.9948], ["Ge", 0.5195, 0.7384, 0.9961], ["Ge", 0.7308, 0.513, 0.0079], ["O", 0.9468, 0.1605, 0.7018], ["O", 0.7109, 0.5255, 0.5292], ["Hf", 0.5306, 0.8384, 0.5958], ["Ta", 0.6546, 0.3111, 0.622], ["Hf", 0.5425, 0.5419, 0.5487], ["O", 0.8882, 0.3717, 0.5474], ["O", 0.7194, 0.758, 0.7368], ["Hf", 0.6959, 0.3826, 0.7729], ["O", 0.497, 0.3326, 0.9441], ["Hf", 0.3454, 0.6199, 0.9034], ["O", 0.3874, 0.6467, 0.842], ["O", 0.564, 0.4325, 0.8247], ["O", 0.1166, 0.4815, 0.7154], ["Ta", 0.7772, 0.0506, 0.6018], ["O", 0.8572, 0.7618, 0.8461], ["O", 0.9631, 0.9129, 0.8986], ["O", 0.336, 0.2938, 0.5713], ["O", 0.3705, 0.3553, 0.878], ["Hf", 0.1142, 0.6491, 0.7333], ["O", 0.3777, 0.1354, 0.7454], ["Hf", 0.5479, 0.3451, 0.8782], ["O", 0.8884, 0.495, 0.7051], ["Ta", 0.5424, 0.5923, 0.8335], ["O", 0.1118, 0.2705, 0.742], ["Hf", 0.227, 0.1709, 0.7179], ["O", 0.5503, 0.095, 0.9618], ["O", 0.7627, 0.9551, 0.9435], ["O", 0.9528, 0.6615, 0.7643], ["O", 0.2388, 0.0963, 0.5866], ["O", 0.1085, 0.939, 0.8229], ["O", 0.122, 0.6393, 0.456], ["O", 0.6216, 0.604, 0.9838], ["O", 0.4798, 0.9568, 0.8953], ["O", 0.3103, 0.189, 0.9226], ["O", 0.3343, 0.1329, 0.838], ["O", 0.7687, 0.1617, 0.6545], ["O", 0.7456, 0.3146, 0.4766], ["O", 0.2829, 0.8096, 0.4778], ["Hf", 0.6728, 0.0967, 0.9193], ["O", 0.314, 0.3082, 0.9976], ["Hf", 0.8327, 0.9285, 0.4983], ["O", 0.909, 0.0834, 0.8356], ["O", 0.5571, 0.2974, 0.6659], ["O", 0.5949, 0.0446, 0.8087], ["Ta", 0.2538, 0.2315, 0.8708], ["O", 0.7266, 0.9762, 0.8699], ["O", 0.1111, 0.1345, 0.4476], ["Ta", 0.3146, 0.0499, 0.6337], ["O", 0.7809, 0.4832, 0.9584], ["O", 0.4304, 0.5742, 0.6976], ["O", 0.0173, 0.3248, 0.6567], ["O", 0.4344, 0.0849, 0.5287], ["O", 0.7869, 0.3993, 0.6334], ["O", 0.6814, 0.1827, 0.5875], ["O", 0.1536, 0.0303, 0.7433], ["Ta", 0.2787, 0.4305, 0.5919], ["O", 0.7064, 0.2416, 0.9601], ["O", 0.1857, 0.7754, 0.7739], ["O", 0.4745, 0.7592, 0.6428], ["O", 0.5763, 0.6978, 0.5665], ["O", 0.7846, 0.7733, 0.4824], ["Ta", 0.8582, 0.8238, 0.7218], ["O", 0.9812, 0.9526, 0.4742], ["O", 0.1118, 0.1328, 0.9832], ["O", 0.8107, 0.9646, 0.7016], ["O", 0.8798, 0.7211, 0.6779], ["O", 0.7686, 0.7262, 0.9241], ["Hf", 0.4563, 0.0112, 0.8387], ["O", 0.5727, 0.1755, 0.8776], ["O", 0.9197, 0.0081, 0.6307], ["Hf", 0.6569, 0.5897, 0.9226], ["O", 0.7882, 0.0859, 0.7684], ["O", 0.1536, 0.3373, 0.8402], ["Ta", 0.3259, 0.3396, 0.9453], ["Ta", 0.83, 0.3361, 0.9271], ["O", 0.5758, 0.4128, 0.5892], ["Ta", 0.9952, 0.1445, 0.6471], ["Hf", 0.3449, 0.7696, 0.6783], ["Ta", 0.8124, 0.8499, 0.8925], ["O", 0.677, 0.9308, 0.6104], ["O", 0.9496, 0.2108, 0.5985], ["O", 0.778, 0.519, 0.8068], ["Hf", 0.9621, 0.3912, 0.6009], ["O", 0.0456, 0.8146, 0.7177], ["O", 0.4509, 0.9954, 0.6154], ["Ta", 0.0931, 0.4466, 0.8755], ["O", 0.2319, 0.0202, 0.5124], ["Hf", 0.3609, 0.7343, 0.783], ["Ta", 0.7758, 0.1278, 0.7113], ["Ta", 0.293, 0.4888, 0.7033], ["Ta", 0.4857, 0.2205, 0.7148], ["O", 0.1187, 0.1319, 0.882], ["Ta", 0.8162, 0.4342, 0.5046], ["O", 0.9218, 0.8985, 0.771], ["O", 0.4308, 0.8746, 0.9896], ["O", 0.8264, 0.0008, 0.5521], ["O", 0.673, 0.6116, 0.6664], ["O", 0.5532, 0.3023, 0.7557], ["O", 0.5027, 0.5318, 0.8949], ["O", 0.1501, 0.1184, 0.6619], ["O", 0.01, 0.5517, 0.8367], ["O", 0.5771, 0.1631, 0.4439], ["O", 0.9381, 0.497, 0.4749], ["O", 0.3891, 0.878, 0.8133], ["O", 0.1223, 0.4299, 0.5805], ["O", 0.3071, 0.516, 0.9538], ["O", 0.3626, 0.1632, 0.6708], ["O", 0.424, 0.784, 0.7298], ["Hf", 0.9832, 0.3458, 0.7137], ["O", 0.6502, 0.6667, 0.8639], ["O", 0.2723, 0.587, 0.7553], ["O", 0.6601, 0.5998, 0.4495], ["O", 0.4954, 0.7237, 0.9403], ["O", 0.5284, 0.6599, 0.783], ["O", 0.2625, 0.9785, 0.951], ["O", 0.3365, 0.3402, 0.7178], ["O", 0.2141, 0.6601, 0.6839], ["O", 0.9281, 0.842, 0.9814], ["O", 0.3691, 0.5424, 0.5697], ["O", 0.1716, 0.3584, 0.9171], ["O", 0.7253, 0.0114, 0.4665], ["Ta", 0.0836, 0.9054, 0.7648], ["O", 0.9412, 0.3006, 0.9659], ["O", 0.805, 0.2938, 0.735], ["Ta", 0.3637, 0.9225, 0.5076], ["O", 0.6946, 0.4225, 0.8979], ["O", 0.2929, 0.7785, 0.9119], ["Ta", 0.7424, 0.1057, 0.8196], ["O", 0.1914, 0.57, 0.8851], ["O", 0.8093, 0.1963, 0.8991], ["O", 0.12, 0.6576, 0.9814], ["O", 0.9437, 0.4153, 0.8959], ["O", 0.9303, 0.5556, 0.6179], ["Ta", 0.2992, 0.1588, 0.536], ["Hf", 0.5869, 0.6463, 0.7167], ["O", 0.7259, 0.2623, 0.8194], ["O", 0.3993, 0.8531, 0.5547], ["O", 0.2639, 0.2532, 0.4907], ["O", 0.6481, 0.5104, 0.7393], ["Ta", 0.8304, 0.5713, 0.6615], ["O", 0.2718, 0.9155, 0.6623], ["O", 0.4911, 0.5001, 0.4932], ["Ta", 0.89, 0.6278, 0.8136], ["Ta", 0.3889, 0.8873, 0.9359], ["Ta", 0.0285, 0.0173, 0.8612], ["O", 0.612, 0.1156, 0.7127], ["O", 0.2819, 0.446, 0.6472], ["O", 0.5001, 0.9283, 0.4765]]}, "structure_after_r2scan": {"lattice_angstrom": [[11.592, 0.0, 0.0], [0.0, 11.592, 0.0], [0.0, 0.0, 33.663]], "sites_fractional": [["Ge", 0.0263, 0.019, 0.4277], ["Ge", 0.2293, 0.2244, 0.4368], ["Ge", 0.0344, 0.5361, 0.4319], ["Ge", 0.2232, 0.747, 0.4308], ["Ge", 0.5947, 0.0097, 0.4403], ["Ge", 0.7101, 0.2489, 0.428], ["Ge", 0.5255, 0.5267, 0.4376], ["Ge", 0.7379, 0.7306, 0.4311], ["Ge", 0.136, 0.378, 0.394], ["Sn", 0.3888, 0.1007, 0.398], ["Ge", 0.1301, 0.8835, 0.3851], ["Sn", 0.3759, 0.6306, 0.3921], ["Ge", 0.6088, 0.3852, 0.3873], ["Sn", 0.8685, 0.1312, 0.3901], ["Ge", 0.6355, 0.8732, 0.3873], ["Sn", 0.8834, 0.6277, 0.3855], ["Ge", 0.006, 0.2605, 0.3467], ["Ge", 0.2553, 0.0054, 0.3438], ["Ge", 0.0077, 0.7608, 0.3425], ["Ge", 0.2502, 0.497, 0.3459], ["Ge", 0.492, 0.2472, 0.3467], ["Ge", 0.7507, 0.9976, 0.3432], ["Ge", 0.5031, 0.7567, 0.345], ["Ge", 0.7448, 0.4959, 0.3444], ["Ge", 0.125, 0.125, 0.3027], ["Ge", 0.375, 0.375, 0.3027], ["Ge", 0.125, 0.625, 0.3027], ["Ge", 0.375, 0.875, 0.3027], ["Ge", 0.625, 0.125, 0.3027], ["Ge", 0.875, 0.375, 0.3027], ["Ge", 0.625, 0.625, 0.3027], ["Ge", 0.875, 0.875, 0.3027], ["Ge", 0.0041, 0.9959, 0.2611], ["Ge", 0.2459, 0.2541, 0.2611], ["Ge", 0.0041, 0.4959, 0.2611], ["Ge", 0.2459, 0.7541, 0.2611], ["Ge", 0.5041, 0.9959, 0.2611], ["Ge", 0.7459, 0.2541, 0.2611], ["Ge", 0.5041, 0.4959, 0.2611], ["Ge", 0.7459, 0.7541, 0.2611], ["Ge", 0.125, 0.375, 0.2167], ["Sn", 0.375, 0.125, 0.2167], ["Ge", 0.125, 0.875, 0.2167], ["Sn", 0.375, 0.625, 0.2167], ["Ge", 0.625, 0.375, 0.2167], ["Sn", 0.875, 0.125, 0.2167], ["Ge", 0.625, 0.875, 0.2167], ["Sn", 0.875, 0.625, 0.2167], ["Ge", 0.0041, 0.2541, 0.1722], ["Ge", 0.2459, 0.9959, 0.1722], ["Ge", 0.0041, 0.7541, 0.1722], ["Ge", 0.2459, 0.4959, 0.1722], ["Ge", 0.5041, 0.2541, 0.1722], ["Ge", 0.7459, 0.9959, 0.1722], ["Ge", 0.5041, 0.7541, 0.1722], ["Ge", 0.7459, 0.4959, 0.1722], ["Ge", 0.125, 0.125, 0.1306], ["Ge", 0.375, 0.375, 0.1306], ["Ge", 0.125, 0.625, 0.1306], ["Ge", 0.375, 0.875, 0.1306], ["Ge", 0.625, 0.125, 0.1306], ["Ge", 0.875, 0.375, 0.1306], ["Ge", 0.625, 0.625, 0.1306], ["Ge", 0.875, 0.875, 0.1306], ["Ge", 0.0042, 0.9947, 0.0892], ["Ge", 0.2506, 0.2541, 0.0859], ["Ge", 0.0086, 0.4873, 0.0899], ["Ge", 0.2516, 0.7546, 0.0888], ["Ge", 0.5067, 0.995, 0.084], ["Ge", 0.7472, 0.2475, 0.0883], ["Ge", 0.5035, 0.4887, 0.0874], ["Ge", 0.7505, 0.7493, 0.0908], ["Ge", 0.1235, 0.3766, 0.04], ["Sn", 0.3819, 0.1327, 0.036], ["Ge", 0.1361, 0.884, 0.0462], ["Sn", 0.3759, 0.6231, 0.0427], ["Ge", 0.6205, 0.357, 0.0438], ["Sn", 0.8664, 0.1077, 0.0419], ["Ge", 0.6392, 0.8594, 0.0427], ["Sn", 0.8799, 0.6183, 0.0485], ["Ge", 0.0136, 0.2247, 0.0017], ["Ge", 0.2178, 0.026, 0.9957], ["Ge", 0.0148, 0.7518, 0.0102], ["Ge", 0.204, 0.5494, 0.9981], ["Ge", 0.54, 0.2263, 0.9855], ["Ge", 0.7952, 0.9301, 0.9964], ["Ge", 0.523, 0.7345, 0.9994], ["Ge", 0.7318, 0.5002, 0.0088], ["O", 0.953, 0.1623, 0.7064], ["O", 0.7071, 0.5264, 0.523], ["Hf", 0.5244, 0.8421, 0.5916], ["Ta", 0.6494, 0.3201, 0.6192], ["Hf", 0.5397, 0.5463, 0.5432], ["O", 0.8856, 0.3787, 0.5483], ["O", 0.7232, 0.7489, 0.739], ["Hf", 0.6859, 0.3784, 0.7736], ["O", 0.4742, 0.3263, 0.9451], ["Hf", 0.3213, 0.5951, 0.8944], ["O", 0.3863, 0.635, 0.8373], ["O", 0.5526, 0.4243, 0.826], ["O", 0.1204, 0.4838, 0.7142], ["Ta", 0.7778, 0.0459, 0.6], ["O", 0.8534, 0.7556, 0.8478], ["O", 0.9479, 0.903, 0.9026], ["O", 0.3309, 0.291, 0.5712], ["O", 0.3492, 0.3618, 0.8758], ["Hf", 0.118, 0.6499, 0.7336], ["O", 0.377, 0.1316, 0.7397], ["Hf", 0.5279, 0.3439, 0.8808], ["O", 0.8885, 0.488, 0.7059], ["Ta", 0.5492, 0.5872, 0.8329], ["O", 0.1371, 0.2719, 0.7344], ["Hf", 0.2187, 0.1424, 0.7148], ["O", 0.5313, 0.0821, 0.9632], ["O", 0.744, 0.945, 0.9446], ["O", 0.9478, 0.6594, 0.7645], ["O", 0.2317, 0.0926, 0.5836], ["O", 0.1037, 0.9185, 0.8298], ["O", 0.1231, 0.6474, 0.4525], ["O", 0.6196, 0.5919, 0.9871], ["O", 0.4846, 0.956, 0.8977], ["O", 0.2998, 0.1858, 0.9194], ["O", 0.3262, 0.1293, 0.8364], ["O", 0.7954, 0.1479, 0.6566], ["O", 0.7602, 0.3159, 0.4736], ["O", 0.2937, 0.8168, 0.4714], ["Hf", 0.6443, 0.0802, 0.9191], ["O", 0.2772, 0.3055, 0.9949], ["Hf", 0.8361, 0.9279, 0.4957], ["O", 0.9078, 0.0691, 0.8372], ["O", 0.5537, 0.2978, 0.6627], ["O", 0.5946, 0.0529, 0.8108], ["Ta", 0.2412, 0.2264, 0.8686], ["O", 0.7138, 0.9631, 0.8706], ["O", 0.1025, 0.1415, 0.4446], ["Ta", 0.3096, 0.0525, 0.6309], ["O", 0.773, 0.4663, 0.9584], ["O", 0.429, 0.593, 0.6929], ["O", 0.0115, 0.3223, 0.657], ["O", 0.4315, 0.0936, 0.5242], ["O", 0.7823, 0.4012, 0.6336], ["O", 0.6834, 0.1836, 0.5909], ["O", 0.1481, 0.0258, 0.751], ["Ta", 0.2787, 0.4305, 0.5905], ["O", 0.6816, 0.2291, 0.9567], ["O", 0.1881, 0.7691, 0.7771], ["O", 0.4652, 0.7659, 0.6378], ["O", 0.5707, 0.702, 0.5617], ["O", 0.7824, 0.7758, 0.4791], ["Ta", 0.8624, 0.8179, 0.7256], ["O", 0.985, 0.9477, 0.472], ["O", 0.1037, 0.1183, 0.9788], ["O", 0.8171, 0.9605, 0.7063], ["O", 0.8888, 0.7168, 0.6808], ["O", 0.7714, 0.7099, 0.9264], ["Hf", 0.4577, 0.0168, 0.8413], ["O", 0.5484, 0.1725, 0.877], ["O", 0.9215, 0.9978, 0.6258], ["Hf", 0.6453, 0.589, 0.9262], ["O", 0.7874, 0.0867, 0.7726], ["O", 0.1321, 0.3235, 0.8368], ["Ta", 0.3042, 0.3359, 0.9446], ["Ta", 0.8064, 0.3182, 0.926], ["O", 0.5747, 0.4175, 0.5844], ["Ta", 0.9776, 0.1386, 0.6475], ["Hf", 0.3495, 0.7727, 0.6789], ["Ta", 0.799, 0.8396, 0.8954], ["O", 0.6736, 0.9288, 0.6071], ["O", 0.946, 0.2097, 0.5985], ["O", 0.738, 0.5409, 0.8061], ["Hf", 0.9625, 0.3907, 0.601], ["O", 0.0471, 0.8161, 0.7219], ["O", 0.4455, 0.0008, 0.6114], ["Ta", 0.0672, 0.4294, 0.872], ["O", 0.233, 0.0225, 0.5076], ["Hf", 0.3664, 0.7374, 0.784], ["Ta", 0.7817, 0.1273, 0.7162], ["Ta", 0.2994, 0.4945, 0.7018], ["Ta", 0.4844, 0.2241, 0.7128], ["O", 0.1122, 0.1232, 0.8818], ["Ta", 0.822, 0.4368, 0.5028], ["O", 0.9195, 0.8893, 0.7759], ["O", 0.4201, 0.8627, 0.9913], ["O", 0.8208, 0.0065, 0.5491], ["O", 0.6775, 0.6166, 0.6676], ["O", 0.5533, 0.2872, 0.7576], ["O", 0.4908, 0.5313, 0.8948], ["O", 0.1365, 0.1057, 0.6605], ["O", 0.975, 0.5285, 0.8328], ["O", 0.5866, 0.1645, 0.4423], ["O", 0.9439, 0.5028, 0.4744], ["O", 0.3962, 0.8796, 0.815], ["O", 0.1209, 0.4288, 0.5803], ["O", 0.2852, 0.5104, 0.9491], ["O", 0.3525, 0.1688, 0.6675], ["O", 0.428, 0.7899, 0.7306], ["Hf", 0.9914, 0.3437, 0.7137], ["O", 0.6389, 0.6722, 0.8674], ["O", 0.2784, 0.5892, 0.7532], ["O", 0.6565, 0.6054, 0.4426], ["O", 0.5263, 0.7344, 0.9443], ["O", 0.5314, 0.6588, 0.7826], ["O", 0.2614, 0.9615, 0.9485], ["O", 0.3721, 0.3614, 0.716], ["O", 0.2115, 0.671, 0.6842], ["O", 0.916, 0.8424, 0.9827], ["O", 0.3671, 0.5383, 0.5652], ["O", 0.1506, 0.35, 0.9137], ["O", 0.7398, 0.0125, 0.4611], ["Ta", 0.0818, 0.8971, 0.7717], ["O", 0.9242, 0.2733, 0.9611], ["O", 0.8021, 0.2926, 0.7371], ["Ta", 0.3697, 0.929, 0.5028], ["O", 0.6767, 0.4159, 0.8985], ["O", 0.312, 0.7537, 0.9119], ["Ta", 0.742, 0.1104, 0.8249], ["O", 0.1631, 0.5601, 0.877], ["O", 0.7784, 0.1818, 0.893], ["O", 0.1081, 0.6588, 0.9797], ["O", 0.9201, 0.3911, 0.8923], ["O", 0.9302, 0.5543, 0.6189], ["Ta", 0.2929, 0.1593, 0.5329], ["Hf", 0.5876, 0.6439, 0.718], ["O", 0.7319, 0.2669, 0.8197], ["O", 0.3958, 0.8584, 0.5502], ["O", 0.2561, 0.2575, 0.489], ["O", 0.6339, 0.4974, 0.7361], ["Ta", 0.8336, 0.5706, 0.6632], ["O", 0.2786, 0.9239, 0.6647], ["O", 0.4879, 0.5083, 0.4881], ["Ta", 0.8712, 0.6292, 0.8125], ["Ta", 0.3942, 0.8732, 0.9372], ["Ta", 0.0208, 0.0035, 0.8659], ["O", 0.6198, 0.1232, 0.7093], ["O", 0.2842, 0.4519, 0.646], ["O", 0.5158, 0.9322, 0.477]]}, "definitions": "The barrier for holes is the channel's valence edge less the insulator's, and that for electrons is the insulator's conduction edge less the channel's. By our own rule, the glass's valence edge passes over one filled level for every 20 anions, which in oxides usually puts it 0.2 to 0.7 eV under the highest, and with nitrogen can put it further. Its conduction edge passes over up to as many empty levels that are spread over fewer than ten atoms.", "notes_on_the_results": {"caveats": ["The channel has next to no gap in this calculation, and any that the real one has would lower the barrier for electrons."]}, "run_times": ["r²SCAN and HSE06 on the channel's crystal in our DFT code (8 atoms): 55 s on 16 vCPUs (Intel Xeon).", "melt, quench and vibrations of the glass with PET-MAD, 6 runs (99 atoms): 2,014 to 2,420 s each on 4 vCPUs (AMD EPYC).", "r²SCAN relaxation of the glass in our DFT code, 6 runs (99 atoms): 110 to 450 s each on 16 vCPUs (AMD EPYC, Intel Xeon).", "levels of the glass in our DFT code, once with HSE06 and twice with dielectric-dependent PBE0, 6 runs (99 atoms): 310 to 580 s each on 16 vCPUs (AMD EPYC, Intel Xeon).", "melt and quench of the insulator on the channel with PET-MAD, 10 runs (236 atoms): 723 to 1,510 s each on 16 vCPUs (AMD EPYC).", "r²SCAN relaxation of the stack in our DFT code, 10 runs (236 atoms): 329 to 1,243 s each on 16 vCPUs (Intel Xeon)."]}